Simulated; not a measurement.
{"formula": "CoSc6Br10", "space_group": "P-1", "property": "band gap and magnetic moments under pressure", "method": {"name": "r²SCAN+rVV10, from cells of slightly less and more volume with the shape and atoms relaxed, at 0 K", "program": "dft", "known_error": "In our tests of r²SCAN on nine mostly stiff crystals without moments, the gap's dE/d ln V was on average 1.0 eV from the measured one and its dE/dP 7 meV per GPa, though a soft crystal's error per GPa can be many times that, and those tests say nothing of a magnet's slopes."}, "notes": ["The remaining notes are on the crystal's structure and ground state.", "r²SCAN+rVV10 can choose the wrong magnetic order, or give one to a crystal that really has none."], "caution": "Some of these results are doubtful; see the notes after them.", "values": {"gap_slope_with_pressure_meV_per_GPa": -18.3, "gap_slope_with_log_volume_eV": 0.52, "least_direct_gap_slope_with_log_volume_eV": 0.4, "log_moment_slope_with_log_volume": 0.42, "hydrostatic_bulk_modulus_GPa": 28.4}, "structure": {"cell": {"a": 6.779, "b": 8.446, "c": 8.586, "alpha": 107.75, "beta": 97.11, "gamma": 104.74}, "sites": [["Co", "1a", 0, 0, 0], ["Sc", "2i", 0.0293, 0.719, 0.9169], ["Sc", "2i", 0.1169, 0.0423, 0.7519], ["Sc", "2i", 0.3601, 0.1317, 0.173], ["Br", "2i", 0.0881, 0.3706, 0.8214], ["Br", "2i", 0.2081, 0.7361, 0.6492], ["Br", "2i", 0.2631, 0.0895, 0.4623], ["Br", "2i", 0.3523, 0.4541, 0.2738], ["Br", "2i", 0.4523, 0.8153, 0.0908]], "relaxed_in": "r²SCAN+rVV10", "starting_structure": "a guess, made by putting other elements into another crystal's structure, and relaxing or resizing it with learned potentials"}, "ground_state": {"method": "r²SCAN+rVV10", "program": "dft", "energy_above_hull_meV_per_atom": 3, "band_gap_eV": 0.44, "magnetic_order": "antiferromagnetic", "kind_of_order_is_decided_in_this_method": false}, "notes_on_the_results": {"notes": ["With 2% less and more volume (steps of 0.02 in ln V), and the shape and atoms relaxed, in the same magnetic order, the pressure changes by +0.61 and −0.52 GPa, which is a bulk modulus of 28.4 GPa. Each 1% of volume changes a by 0.27%, b by 0.31% and c by 0.31%, and the angles too.", "The r²SCAN+rVV10 gap changes by −10 meV when squeezed and by +11 meV when stretched, so dE/d ln V is 0.52 eV and dE/dP is −18.3 meV per GPa.", "The least direct gap changes by −8 meV when squeezed and by +8 meV when stretched, so its dE/d ln V is 0.40 eV and its dE/dP is −14.1 meV per GPa.", "The integral of the spin density's size, which is 0.10 μB per atom, changes by −0.90% when squeezed and by +0.79% when stretched, so d ln m/d ln V is 0.42.", "A slope of under 1 eV in the volume is within the method's error, so even its sign is unsure.", "The remaining notes are on the crystal's structure and ground state.", "The magnetic order is undecided, since the lowest states are too close to rank with confidence.", "The gap depends on the order: in r²SCAN+rVV10 and on the same k-points, another state, with a net moment of 1.0 μB per formula unit, has a gap that is 0.09 eV narrower.", "In r²SCAN+rVV10, a gap as narrow as this crystal's is often half the real one, or less."]}, "run_times": {"this_property": ["r²SCAN+rVV10 relaxation in a fixed cell, 9 runs (34 atoms, 48 k-points, spin-polarised): from 2.2 min (3 steps) to 5.7 min (5 steps) on 16 vCPUs (Intel Xeon), summing to 31 min.", "r²SCAN+rVV10 single point with band energies, 3 runs (34 atoms, 48 k-points, bands at 54 k-points, spin-polarised): 1.9 to 2.7 min each on 16 vCPUs (Intel Xeon), summing to 6.7 min.", "Together these used 10 vCPU-hours."]}}